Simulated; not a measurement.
{"property": "core-level binding energies and their shifts (XPS)", "surface": "Si(100)-(2×1), with one OH and one H on each dimer, and every OH on the same side of the row", "species": "benzotriazole (benzotriazole), adsorbed whole. No atom of it is within bonding distance of the surface. It accepts 2 hydrogen bonds.", "structure_from": "r²SCAN+rVV10 in our DFT code relaxed it, after a search with a learned potential. It's the lowest structure found in which the adsorbate stays whole, and its reactions, which may lead lower, weren't searched for. In that functional it lies at -0.91 eV from the clean slab and the free adsorbate.", "series": ["Core levels after adsorption of aromatic rings on Si(100)-(2×1), with one OH and one H on each dimer, and every OH on the same side of the row, changing the ring", "Core levels after adsorption of benzotriazole on Si(100), changing how the surface is ended"], "slab": "The slab was cut from the bulk crystal, with 7 atomic layers and an H-capped back. The lowest 2 layers and their H are held. The best arrangements from annealing with the learned potential PET-MAD-S were at most 0.01 eV lower in DFT. Here its cell has 56 Si, 29 H, 4 O, 6 C and 3 N in all, on 1.18 nm², which makes 0.85 of the added species per nm². The clean face is metastable, as a rearranged form of a slab of 84 atoms lies about 0.8 eV lower in r²SCAN+rVV10.", "definition": "A binding energy is the energy that takes one electron out of that atom's core shell, with the other electrons relaxed and the nuclei held, as in the main line of an X-ray photoelectron spectrum (XPS). It counts from the clean face's vacuum level, with the substrate's own lines held where they are on the clean face, as spectra are aligned in practice. A measured spectrum counts from the sample's Fermi level, and so lies several eV lower, so it's the distances between the lines here, the substrate's included, that compare with one. A shift is this line less the other, so that a positive one is a higher binding energy. Its initial-state part is the change in the depth of the shell's Kohn–Sham level without a hole, and its final-state part is the rest, which is negative where the hole is better screened. Satellites, multiplets and vibrations are left out.", "method": "Plane-wave PAW DFT in VASP 6.6.1, in r²SCAN, HSE06 and PBEsol, all on that one structure, with a cutoff of 450 eV, real-space projectors, Gaussian smearing of 0.05 eV, a shifted 2×2 mesh, and the Coulomb kernel cut off across the vacuum. The PAW files are Si_GW, H, O, C and N_GW. Each energy is the difference of two self-consistent total energies, with and without the hole (ΔSCF). The hole is spherical and has no spin, and the rest of the core is frozen. The runs have no spin. The electron leaves the slab. Our own classical correction turns the thin slab, with a hole in every cell, into a thick solid with one hole. It treats the hole as a charge in a layered dielectric (after Komsa and Pasquarello, Phys. Rev. Lett. 110, 095505, 2013), whose permittivity is the slab's own answer to a field in r²SCAN. With a hole the bands' fillings are held, with few or no empty bands, so VASP's warnings of too few bands and of their order are expected. The energy is minimised until a step gains under 3 meV, or for at most 16 steps (twice, if those still gain over 30), in PBEsol from the ground state's orbitals, and then in each other functional from the last one's. That aims at the state which grows out of the ground state, though where the hole pulls an empty level down, electrons can drift into it. HSE06 took one point of that mesh, plus r²SCAN's change from there to the whole mesh. Charges are Bader's, from critic2, and count the hole's own. They're only a rough guide to a shift, since a hole makes its atom's basin swell, and the border between two atoms of one element moves easily. So a species' gain of Bader electrons overstates what the hole draws from the slab, most of all where its atom is bonded to the surface. A bond here is a distance within about 0.4 Å of the sum of two covalent radii.", "scale": "The calculation gives only differences, so each functional is made to match one measured line of each element, which no shift depends on: N 1s at 405.52 eV in NH3 gas (as given by Jana and Herbert, 2023); C 1s at 290.84 eV in CH4 gas (as given by Wang and Chong, 2025); Si 2p3/2 at 107.1 eV in SiH4 gas (our estimate from the 107.3 eV that Ozaki et al., 2016 give for Si 2p, which we take for the doublet's centre).", "known_errors": "Our lab check was on bare and ended faces of Si, Ge, diamond and SiC, small organic molecules on Si and Ge, and bare III–V faces. r²SCAN missed 31 measured shifts between two lines of one element in one sample by 0.12 eV on average, or 25% of their mean size (HSE06 by 0.12 eV and PBEsol by 0.14 eV), and by 0.6 at most, and had the right sign in 24 of the 25 of 0.2 eV or more. It missed 6 distances between lines of unlike elements by 0.17 eV on average, or 0.06% (HSE06 by 0.16 eV and PBEsol by 0.24 eV), and by 0.3 at most. In a change of those from one species or surface to another it missed by 0.23 eV, or 25% of the changes' mean size. That met our own marks. It had no case like this one, with such a species on this sort of substrate, so these values' errors may be larger. On the molecules by which we chose the PAW files, r²SCAN's shifts differed on average from those of all-electron PySCF, whose whole core relaxes, by 0.04 eV for N (1%; 8 molecules; 0.02 eV in the final-state part alone), 0.05 eV for C (1%; 10 molecules; 0.03 eV in the final-state part alone) and 0.18 eV for Si (7%; 6 molecules; 0.11 eV in the final-state part alone). In tests on a few insulators and semiconductors, a line moved by 0.03 eV on average and 0.16 at most with the holes twice as far apart, at the same coverage (21 holes, in PBEsol); by 0.03 eV on average and 0.10 at most with a thicker slab (9 holes, in PBEsol); by 0.01 eV on average and 0.08 at most with a finer k-mesh (15 holes, in PBEsol); by 0.03 eV on average and 0.13 at most with a cutoff of 600 eV and exact projectors (9 holes, in r²SCAN). No shift of a surface species from a free molecule was checked against measurements, and such a one also has the error of the face's vacuum level. The lines are for this coverage, and include the field of the species in the other cells. In three PBEsol tests outside metals, a quarter of the coverage moved a line by 0.14 to 0.37 eV, or 14 to 27% of the species' change to the vacuum level. A line also depends on its structure: bonds 0.02 Å shorter moved one molecule's Hf 4f by 0.22 eV.", "substrate": {"about": "Its own lines are of a hole on one atom near the clean slab's middle, which is only 6 Å under its outermost atoms, moved by their initial-state shifts to the mean of that element's atoms there.", "binding_energy_eV": {"Si 2p3/2": {"r²SCAN": 103.57, "HSE06": 103.68, "PBEsol": 103.71}}, "standard_deviation_of_those_atoms'_levels_in_r²SCAN_eV": {"Si": 0.15}, "electronic_permittivity_in_the_slab's_middle_in_r²SCAN": 11.3, "change_of_the_vacuum_level_from_the_clean_face's_in_r²SCAN_eV": -0.34}, "lines": [{"line": "N 1s", "atom": "N1", "which_is": "N in benzotriazole (which has no bond to the surface), bonded to 2 N", "atoms_like_it_with_itself": 1, "bond_lengths_ang": {"N": [1.3, 1.34]}, "hydrogen_bonds": ["accepted from O, 2.03 Å from the H"], "height_over_the_clean_face's_outermost_heavy_atom_ang": 1.7, "rerun": "So r²SCAN and HSE06 were run again from r²SCAN's own ground state, which stops sooner, with less of that transfer, and those are the values here. Where a transfer is real, the first value may be the better one. PBEsol's correction for the images takes the new dipole too. At first r²SCAN gave 405.44 eV.", "doubt": "Its energy was slow to settle, probably as electrons drifted into a level that the hole pulls down. So every functional's value may include some or all of that transfer, and a measured line may be split, or lie higher. ", "binding_energy_eV": {"r²SCAN": 405.85, "HSE06": 405.99, "PBEsol": 405.87}, "shifts": [{"from": "free benzotriazole's N bonded to 2 N", "eV": {"r²SCAN": -0.31, "HSE06": -0.31, "PBEsol": -0.35}, "initial-state_part_in_r²SCAN_eV": 1.06, "final-state_part_in_r²SCAN_eV": -1.37}], "in_r²SCAN": {"bader_charge_without_and_with_the_hole_e": [-0.11, -0.37], "species'_gain_of_bader_electrons_with_the_hole": 0.11, "correction_for_the_hole's_images_already_included_eV": 3.21}}, {"line": "C 1s", "atom": "C2", "which_is": "C in benzotriazole (which has no bond to the surface), bonded to N and 2 C", "atoms_like_it_with_itself": 1, "bond_lengths_ang": {"N": [1.37], "C": [1.4, 1.41]}, "height_over_the_clean_face's_outermost_heavy_atom_ang": 2.2, "binding_energy_eV": {"r²SCAN": 290.74, "HSE06": 290.81, "PBEsol": 290.8}, "shifts": [{"from": "free benzotriazole's C bonded to N and 2 C (the one at 291.17 eV in r²SCAN, 1.38, 1.40 and 1.41 Å from its heavy neighbours)", "eV": {"r²SCAN": -0.44, "HSE06": -0.43, "PBEsol": -0.48}, "initial-state_part_in_r²SCAN_eV": 0.75, "final-state_part_in_r²SCAN_eV": -1.19}], "in_r²SCAN": {"bader_charge_without_and_with_the_hole_e": [0.58, -0.82], "species'_gain_of_bader_electrons_with_the_hole": 0.09, "correction_for_the_hole's_images_already_included_eV": 3.26}}, {"line": "C 1s", "atom": "C3", "which_is": "C in benzotriazole (which has no bond to the surface), bonded to N and 2 C", "atoms_like_it_with_itself": 1, "bond_lengths_ang": {"N": [1.36], "C": [1.39, 1.41]}, "height_over_the_clean_face's_outermost_heavy_atom_ang": 2.2, "binding_energy_eV": {"r²SCAN": 291.23, "HSE06": 291.32, "PBEsol": 291.27}, "shifts": [{"from": "free benzotriazole's C bonded to N and 2 C (the one at 291.79 eV in r²SCAN, 1.36, 1.39 and 1.41 Å from its heavy neighbours)", "eV": {"r²SCAN": -0.56, "HSE06": -0.55, "PBEsol": -0.6}, "initial-state_part_in_r²SCAN_eV": 0.62, "final-state_part_in_r²SCAN_eV": -1.18}], "in_r²SCAN": {"bader_charge_without_and_with_the_hole_e": [0.28, -0.78], "species'_gain_of_bader_electrons_with_the_hole": 0.09, "correction_for_the_hole's_images_already_included_eV": 3.26}}, {"line": "N 1s", "atom": "N4", "which_is": "N in benzotriazole (which has no bond to the surface), bonded to H, N and C", "atoms_like_it_with_itself": 1, "bond_lengths_ang": {"H": [1.01], "N": [1.34], "C": [1.36]}, "height_over_the_clean_face's_outermost_heavy_atom_ang": 1.9, "doubt": "Its energy was slow to settle, probably as electrons drifted into a level that the hole pulls down. So every functional's value may include some or all of that transfer, and a measured line may be split, or lie higher. ", "binding_energy_eV": {"r²SCAN": 406.41, "HSE06": 406.49, "PBEsol": 406.42}, "shifts": [{"from": "free benzotriazole's N bonded to H, C and N", "eV": {"r²SCAN": -0.51, "HSE06": -0.48, "PBEsol": -0.56}, "initial-state_part_in_r²SCAN_eV": 0.83, "final-state_part_in_r²SCAN_eV": -1.34}], "in_r²SCAN": {"bader_charge_without_and_with_the_hole_e": [-0.87, -1.02], "species'_gain_of_bader_electrons_with_the_hole": 0.12, "correction_for_the_hole's_images_already_included_eV": 3.19}}, {"line": "N 1s", "atom": "N5", "which_is": "N in benzotriazole (which has no bond to the surface), bonded to N and C", "atoms_like_it_with_itself": 1, "bond_lengths_ang": {"N": [1.3], "C": [1.37]}, "hydrogen_bonds": ["accepted from O, 1.82 Å from the H"], "height_over_the_clean_face's_outermost_heavy_atom_ang": 1.9, "rerun": "So r²SCAN and HSE06 were run again from r²SCAN's own ground state, which stops sooner, with less of that transfer, and those are the values here. Where a transfer is real, the first value may be the better one. PBEsol's correction for the images takes the new dipole too. At first r²SCAN gave 404.59 eV.", "doubt": "Its energy was slow to settle, probably as electrons drifted into a level that the hole pulls down. So every functional's value may include some or all of that transfer, and a measured line may be split, or lie higher. ", "binding_energy_eV": {"r²SCAN": 404.9, "HSE06": 405.02, "PBEsol": 404.94}, "shifts": [{"from": "free benzotriazole's N bonded to N and C", "eV": {"r²SCAN": -0.28, "HSE06": -0.29, "PBEsol": -0.32}, "initial-state_part_in_r²SCAN_eV": 1.09, "final-state_part_in_r²SCAN_eV": -1.37}], "in_r²SCAN": {"bader_charge_without_and_with_the_hole_e": [-0.63, -0.74], "species'_gain_of_bader_electrons_with_the_hole": 0.12, "correction_for_the_hole's_images_already_included_eV": 3.21}}, {"line": "C 1s", "atom": "C6", "which_is": "C in benzotriazole (which has no bond to the surface), bonded to H and 2 C", "atoms_like_it_with_itself": 4, "bond_lengths_ang": {"H": [1.08], "C": [1.38, 1.41]}, "height_over_the_clean_face's_outermost_heavy_atom_ang": 2.6, "binding_energy_eV": {"r²SCAN": 289.99, "HSE06": 290.05, "PBEsol": 290.02}, "shifts": [{"from": "free benzotriazole's C bonded to H and 2 C (the mean of 4 such atoms, at 290.61 eV in r²SCAN, which lie from 290.48 to 290.77)", "eV": {"r²SCAN": -0.62, "HSE06": -0.61, "PBEsol": -0.67}, "initial-state_part_in_r²SCAN_eV": 0.47, "final-state_part_in_r²SCAN_eV": -1.09}], "in_r²SCAN": {"bader_charge_without_and_with_the_hole_e": [-0.02, -1.21], "species'_gain_of_bader_electrons_with_the_hole": 0.07, "range_of_the_like_atoms'_initial-state_shifts_from_this_one_eV": [-0.11, 0.11], "correction_for_the_hole's_images_already_included_eV": 3.3}}], "agreement_of_the_functionals": {"shifts_whose_sign_they_agree_on": 6, "shifts_whose_sign_they_disagree_on": 0, "their_mean_span": "0.05 eV, or 12% of the shifts' mean size"}, "structure": {"about": "In Å, with z along the outward normal. The atoms with lines are numbered, and the rest of the species and the slab's nearest atoms follow.", "cell_ang": [[10.872, 0.0, 0.0], [0.0, 10.872, 0.0], [0.0, 0.0, 24.0]], "atoms": ["N1 0.00 0.00 0.00", "C2 1.87 0.94 0.56", "C3 2.12 -0.45 0.54", "N4 0.91 -0.97 0.20", "N5 0.56 1.15 0.23", "C6 4.40 -0.08 0.95", "C 4.17 1.31 0.98", "C 3.39 -0.99 0.73", "C 2.91 1.84 0.79", "H 5.01 1.98 1.14", "H 5.41 -0.44 1.08", "H 3.58 -2.05 0.66", "H 0.66 -1.92 -0.04", "H 2.73 2.91 0.79", "H 0.36 2.53 -0.94", "H 0.08 -2.56 -1.85", "H -1.80 -0.11 -0.94", "H 2.92 0.28 -1.84", "O 0.57 3.13 -1.69", "H -4.44 -1.79 -1.33", "H 2.06 4.78 -1.43", "O -2.52 -0.21 -1.59", "H 5.52 2.97 -1.78", "O -5.02 -2.51 -1.62", "Si -0.25 -2.11 -3.23", "O 2.81 5.35 -1.64"]}, "run_times": ["the ground state of a slab in VASP, in PBEsol and then r²SCAN, with its answer to a field (98 atoms): 536 s on 16 vCPUs (AMD EPYC).", "the ground state of a slab in VASP, in PBEsol and then r²SCAN and then HSE06 (98 atoms): 839 s on 16 vCPUs (AMD EPYC).", "a core hole of a slab in VASP, in PBEsol and then r²SCAN, 6 runs (98 atoms): 246 to 379 s each on 16 vCPUs (AMD EPYC, Intel Xeon).", "a core hole of a slab in VASP, in PBEsol and then r²SCAN and then HSE06, 6 runs (98 atoms): 437 to 878 s each on 16 vCPUs (AMD EPYC, Intel Xeon).", "a core hole of a slab in VASP, in r²SCAN, 2 runs (98 atoms): 336 to 517 s each on 16 vCPUs (AMD EPYC, Intel Xeon).", "a core hole of a slab in VASP, in r²SCAN and then HSE06, 2 runs (98 atoms): 555 to 698 s each on 16 vCPUs (AMD EPYC)."]}